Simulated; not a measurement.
{"formula": "C2H8Cl2CuN4", "space_group": "C2/c", "property": "surface energy and band edges", "of": {"face": "(0 0 1)", "termination": "H (out of H3N), with half a plane of H at 0.71 Å, half a plane of C2H4 at 1.15 Å, half a plane of H at 1.51 Å, CN at 1.73 Å, Cl at 2.00 Å, H2N (out of H3N) at 2.28 Å and HN at 2.69 Å beneath it as cut"}, "method": {"name": "r²SCAN+rVV10 on a slab, with HSE06 for the band edges that are marked so", "program": "dft", "known_error": "Magnets with a gap are untested, and on ten faces of other crystals ionisation energies were on average 0.8 eV too low in r²SCAN and 0.4 eV off in HSE06, and up to 1.7 and 1.1 too low."}, "notes": ["The slab was started in the crystal's magnetic order, and no other was tried at the face.", "The band edges are the crystal's own, and leave out the face's states in the gap.", "Layers, chains or molecules can stay where the learned potential left them, with forces under the limit, so the outer atoms' moves are unsure.", "The moments are sizes, for each element's outermost atoms, however deep those lie. Each is within a sphere whose radius is about 0.4 of its atom's shortest bond, so a change in that bond at the face changes the value by that alone.", "The cut isn't flat, but goes round some atoms.", "The slab's atoms weren't shaken in DFT, so any distortion that orders the orbitals at the face may have been missed. In our tests with a U on six faces whose ions have a choice of orbitals, shaking lowered two surface energies, by 12 and 23%.", "The slab is bare and stoichiometric. A learned potential (PET-OMat) chose its cut and starting positions, from which r²SCAN+rVV10 relaxed it, with its middle held. A reconstruction may have been missed.", "The remaining notes are on the crystal's structure and ground state.", "r²SCAN makes azides too stable beside N₂. So an azide can seem stable though the real one would release energy by giving off N₂.", "r²SCAN binds monovalent Cu in halides too weakly against divalent Cu and the metal, by 0.3 to 0.5 eV for each Cu atom in our tests against measurement. So it makes the real CuCl, CuBr and CuI unstable, and halides with less Cu too stable.", "Without a U, the gap in r²SCAN+rVV10 of a compound with moments on an open d shell can be several times too narrow.", "r²SCAN+rVV10 can choose the wrong magnetic order, or give one to a crystal that really has none."], "values": {"surface_energy_J_per_m2": 0.19, "ionisation_energy_eV": 5.66, "electron_affinity_eV": 4.29, "ionisation_energy_hse06_eV": 6.47, "electron_affinity_hse06_eV": 3.41, "gap_at_face_eV": 1.21, "filled_surface_states_above_valence_top_eV": 0.17, "tensile_surface_stress_averaged_over_directions_N_per_m": 0.0, "outer_atoms_move_out_from_slab_middle_A": {"H": -0.08}, "moment_within_spheres_of_topmost_atoms_μB": {"Cu": 0.55}, "their_moment_within_spheres_in_the_crystal_μB": {"Cu": 0.56}}, "structure": {"cell": {"a": 14.855, "b": 10.998, "c": 10.571, "beta": 120.42}, "sites": [["Cu", "8f", 0.0349, 0.1067, 0.4346], ["C", "8f", 0.1516, 0.4791, 0.8155], ["C", "8f", 0.235, 0.3637, 0.2401], ["N", "8f", 0.0425, 0.0746, 0.9604], ["N", "8f", 0.0827, 0.148, 0.9189], ["N", "8f", 0.1212, 0.2165, 0.8801], ["N", "8f", 0.1752, 0.3902, 0.3142], ["H", "8f", 0.1051, 0.469, 0.8678], ["H", "8f", 0.1088, 0.4455, 0.7033], ["H", "8f", 0.1063, 0.3419, 0.2621], ["H", "8f", 0.1871, 0.3881, 0.1249], ["H", "8f", 0.1938, 0.0822, 0.7096], ["H", "8f", 0.2248, 0.4299, 0.8777], ["H", "8f", 0.2159, 0.3598, 0.4208], ["H", "8f", 0.2538, 0.2674, 0.2516], ["Cl", "8f", 0.0385, 0.31, 0.4629], ["Cl", "8f", 0.1441, 0.1049, 0.3439]], "relaxed_in": "r²SCAN+rVV10", "starting_structure": "a measured one from the Crystallography Open Database", "slab": {"atoms": 204, "thickness_A": 27.3, "surface_cell": {"a": 9.24, "b": 9.24, "gamma": 107.0}}}, "ground_state": {"method": "r²SCAN+rVV10", "program": "dft", "energy_above_hull_meV_per_atom": 278, "magnetic_order": "antiferromagnetic"}, "notes_on_the_results": {"notes": ["The cut breaks 2.4 Cu–Cl (2.80 Å) bonds per nm², besides 2.4 H···Cl (2.29 Å) hydrogen bonds, for the two new faces together.", "Another cut of this face gives 0.25 J/m².", "The remaining notes are on the crystal's structure and ground state.", "Its volume ends 6% smaller than in the measured structure from which it began. The calculation leaves out thermal and zero-point expansion."]}, "run_times": {"this_property": ["The learned potential PET-OMat, first guess at the structure, which DFT may not use (68 atoms): 28 s on 4 vCPUs (AMD EPYC).", "The learned potential PET-OMat, screening and relaxations of candidate slabs, 6 runs: from 10 s (at most 96 atoms) to 30 min (at most 200 atoms, 7 faces) on 16 vCPUs (AMD EPYC), summing to 54 min.", "r²SCAN+rVV10 relaxation in a fixed cell, 12 runs (spin-polarised, cell with vacuum): from 94 s (136 atoms, 4 k-points, 10 steps) to 6.7 min (204 atoms, 9 k-points, 8 steps) on 16 vCPUs, summing to 41 min.", "r²SCAN+rVV10 single point, 22 runs (spin-polarised): from 24 s (68 atoms, 3×3×3 k-mesh) to 8.1 min (204 atoms, 16 k-points, cell with vacuum) on 16 vCPUs, summing to 59 min.", "r²SCAN+rVV10 single point with band energies, 7 runs (spin-polarised): from 28 s (68 atoms, 12 k-points, bands at 1 k-point) to 11 min (204 atoms, 16 k-points, bands at 14 k-points, cell with vacuum) on 16 vCPUs, summing to 31 min.", "HSE06 single point with band energies (68 atoms, 12 k-points, bands at 2 k-points, spin-polarised): 78 s on 32 vCPUs (Intel Xeon).", "HSE06 single point, 6 runs (136 atoms, 4 k-points, spin-polarised, cell with vacuum): 5.0 to 19 min each on 16 vCPUs, summing to 69 min.", "Together these used 68 vCPU-hours.", "These runs were for 6 cuts of its faces together."]}}